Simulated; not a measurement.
{"formula": "Tl3AcSc2Se6", "space_group": "C2/m", "property": "orbital make-up of the electronic states", "method": {"name": "r²SCAN+rVV10, with Löwdin's projections of the states", "program": "our DFT code", "known_error": "In our tests on 61 crystals, our DFT code and VASP agreed within 0.05 eV on a centre and 1 point on a share nine times in ten, but another choice of orbitals often changes a share by 10 to 60% of itself, and typically moves a centre by 0.1 eV, or by 0.3 for an early metal's d and 0.7 for a metal's p."}, "notes": ["Our DFT code projects the states on free atoms' orbitals, made orthogonal by Löwdin's method, and our own script averages over energy, so counts and shares are approximate.", "A shell's centre is the mean energy of the middle 80% of its filled states, over all its element's atoms, and its marks are the means around their 10% and 90% points. Its count includes its share of the bonds, so a formally empty shell has one too.", "Energies are from the valence-band top, and states are counted down to −12 eV, or −17 for Tl 6s, Tl 6p, Sc 3d, Ac 6d and Se 4p. A shell may have gaps between its marks, so its centre is a mean and needn't be a level. Weight in a distant band can pull a mark far out, and the centre too.", "The shares of the highest filled and the lowest empty state are means over any states that are degenerate with them. Those within 0.3 eV can differ, since a flatter band nearby can outweigh that state.", "The rest of the states lies in shells that aren't named, such as most elements' outer s, or in no orbital, as between the atoms. Most metals' empty p shells aren't projected on, so their neighbours' counts and shares take in part of that weight.", "The d shells of Sc and Ac are wide enough to take in part of the neighbours' states, so their weight in the filled states can be too high.", "The f shell of Ac is empty in the free atom, so its count is mixed in from other states, and its weight in the filled states depends much on the projection.", "These states are calculated without spin–orbit coupling, which would split Se 4p and Tl 6p.", "The remaining notes are on the crystal's structure and ground state.", "Without spin–orbit coupling, a narrow gap in r²SCAN+rVV10 of a compound of Sb, Te, Hg or Tl can be too wide as well as too narrow."], "structure": {"cell": {"a": 7.196, "b": 12.373, "c": 7.993, "beta": 107.28}, "sites": [["Tl", "2a", 0, 0, 0], ["Tl", "4g", 0, 0.3422, 0], ["Sc", "4h", 0, 0.1666, 0.5], ["Ac", "2d", 0, 0.5, 0.5], ["Se", "4i", 0.1988, 0, 0.6974], ["Se", "8j", 0.2476, 0.1837, 0.2935]], "relaxed_in": "r²SCAN+rVV10", "starting_structure": "a calculated one from the Alexandria database"}, "values": {"filled_shells": {"Tl 6s": {"electrons_per_atom": 1.9, "centre_eV": -5.08, "lower_mark_eV": -6.5, "upper_mark_eV": -1.5}, "Tl 6p": {"electrons_per_atom": 1.0, "centre_eV": null, "lower_mark_eV": null, "upper_mark_eV": -2.0}, "Sc 3d": {"electrons_per_atom": 1.6, "centre_eV": null, "lower_mark_eV": null, "upper_mark_eV": -1.6}, "Ac 6d": {"electrons_per_atom": 1.9, "centre_eV": null, "lower_mark_eV": null, "upper_mark_eV": -1.8}, "Ac 5f": {"electrons_per_atom": 0.4, "centre_eV": -2.65, "lower_mark_eV": -5.3, "upper_mark_eV": -1.3}, "Se 4p": {"electrons_per_atom": 4.7, "centre_eV": -2.7, "lower_mark_eV": -4.6, "upper_mark_eV": -1.4}}, "shares_within_0.3_eV_of_the_valence_band_top_percent": {"Se 4p": 73, "Tl 6s": 19, "Ac 5f": 2, "Sc 3d": 2, "Tl 6p": 2, "the rest": 2}, "shares_within_0.3_eV_of_the_conduction_band_bottom_percent": {"Sc 3d": 57, "Ac 6d": 14, "Tl 6p": 13, "Se 4p": 7, "Ac 5f": 1, "Tl 6s": 1, "the rest": 7}, "shares_of_the_highest_filled_state_percent": {"Se 4p": 76, "Tl 6s": 20, "Ac 5f": 2, "Tl 6p": 1, "Sc 3d": 1, "the rest": 1}, "shares_of_the_lowest_empty_state_percent": {"Sc 3d": 62, "Ac 6d": 19, "Tl 6p": 7, "Se 4p": 6, "the rest": 6}}, "ground_state": {"method": "r²SCAN+rVV10", "program": "our DFT code", "energy_above_hull_meV_per_atom": 41, "magnetic_order": "none"}, "notes_on_the_results": {"notes": ["Part of Tl 6p lies far down, among the s bands, which pull its lower mark down to −12.9 eV, and can pull its centre too, which comes out at −4.97 eV, so neither is given as a value.", "Part of Sc 3d lies far down, among the s bands, which pull its lower mark down to −8.4 eV, and can pull its centre too, which comes out at −2.81 eV, so neither is given as a value.", "Part of Ac 6d lies far down, among the s bands, which pull its lower mark down to −13.0 eV, and can pull its centre too, which comes out at −4.55 eV, so neither is given as a value."]}, "run_times": {"this_property": ["Our DFT code, r²SCAN+rVV10 single point with density of states (12 atoms, 4×4×4 k-mesh, 648-point k-mesh for the density of states): 67 s on 16 vCPUs (Intel Xeon)."]}}